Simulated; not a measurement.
{"series": "Wet etching by H₃PO₄, with 3 further water molecules: Si–F, with OH or F on the centre", "what_changes": "the number of F groups on the centre", "about": "These values are gathered from the members' own records, and the series may have further members that aren't given here. A pair of members is compared in the methods that have both. The methods disagree on it if two put it in opposite orders, each by more than any stated margin, and it's otherwise too close to tell if one is within that margin. Signs are counted likewise. A percentage is null where the mean size is within the margin. Agreement between methods doesn't show that they're right.", "quantities": [{"quantity": "the free-energy barrier at 25 °C, in kJ/mol, as the largest rise from the separate reactants, their complex or an intermediate", "methods_and_checks": ["Each cluster is a free molecule, whose name gives the bond that breaks after a dash, or as atoms 1 and 2 of its SMILES, and one step's rate isn't a film's etch rate. The functionals' values are def2-TZVPD single points by PySCF 2.15.1, in SMD water unless another continuum is named, on B3LYP-D4's structures, which a learned potential proposed, and with B3LYP-D4's vibrations. Any CCSD(T) is Psi4 1.11's DLPNO, with MP2's correction to the basis limit and ωB97M-V's solvation. The separate reactants are the cluster alone, and the etchant with its waters, each at 1 mol/L but for water, which is pure. Every method's barrier is along the path whose top is the lowest found by ωB97M-V, though it may start from a minimum beside that path, and every method's highest free energy is on that same path, which needn't be the lowest by the other methods. These calculations missed their check against measurements. ωB97M-V's barriers are 13 kJ/mol (17%) off on average for molecules in water, and order 49 of 53 clearly different pairs rightly, but its differences are about as far off as the measured ones are large. Against films' etch rates it's 27 kJ/mol (30%) off for Si, Ge and their compounds, and 44 (54%) too low for metals' oxides. It orders only 24 of 35 clear pairs of films rightly, and wrongly makes nitride faster than silica in dilute HF, and Ge slower than Si in H₂O₂."], "members": [{"member": "Si(OH)₃–F", "note": "Associative.", "ωB97M-V": 69.5, "PBE0-D3(BJ)": 64.5, "r²SCAN-D4": 57.7, "LC-ωPBE-D3(BJ)": 67.2, "ωB97M-V in C-PCM": 71.1}, {"member": "SiF₃–F", "note": "Associative.", "ωB97M-V": 57.0, "PBE0-D3(BJ)": 53.2, "r²SCAN-D4": 55.3, "LC-ωPBE-D3(BJ)": 55.1, "ωB97M-V in C-PCM": 55.7}], "agreement": {"margin": 4.0, "all methods": {"on_each_member's_sign": {"agree": 2, "disagree": 0}, "on_each_pair's_order": {"agree": 0, "disagree": 0, "too_close_to_tell": 1}}, "PBE0-D3(BJ) against ωB97M-V": {"on_each_member's_sign": {"agree": 2, "disagree": 0}, "on_each_pair's_order": {"agree": 1, "disagree": 0}, "mean_difference": -4.4, "mean_absolute_difference_as_percent_of_the_mean_size": 7.0, "mean_absolute_difference_in_changes_between_members_as_percent_of_their_mean_size": 9.6}, "r²SCAN-D4 against ωB97M-V": {"on_each_member's_sign": {"agree": 2, "disagree": 0}, "on_each_pair's_order": {"agree": 0, "disagree": 0, "too_close_to_tell": 1}, "mean_difference": -6.75, "mean_absolute_difference_as_percent_of_the_mean_size": 10.7, "mean_absolute_difference_in_changes_between_members_as_percent_of_their_mean_size": 80.8}, "LC-ωPBE-D3(BJ) against ωB97M-V": {"on_each_member's_sign": {"agree": 2, "disagree": 0}, "on_each_pair's_order": {"agree": 1, "disagree": 0}, "mean_difference": -2.1, "mean_absolute_difference_as_percent_of_the_mean_size": 3.3, "mean_absolute_difference_in_changes_between_members_as_percent_of_their_mean_size": 3.2}, "ωB97M-V in C-PCM against ωB97M-V": {"on_each_member's_sign": {"agree": 2, "disagree": 0}, "on_each_pair's_order": {"agree": 1, "disagree": 0}, "mean_difference": 0.15, "mean_absolute_difference_as_percent_of_the_mean_size": 2.3, "mean_absolute_difference_in_changes_between_members_as_percent_of_their_mean_size": 23.2}}}, {"quantity": "the path's highest free energy above the separate reactants at 25 °C, in kJ/mol", "methods_and_checks": ["Each cluster is a free molecule, whose name gives the bond that breaks after a dash, or as atoms 1 and 2 of its SMILES, and one step's rate isn't a film's etch rate. The functionals' values are def2-TZVPD single points by PySCF 2.15.1, in SMD water unless another continuum is named, on B3LYP-D4's structures, which a learned potential proposed, and with B3LYP-D4's vibrations. Any CCSD(T) is Psi4 1.11's DLPNO, with MP2's correction to the basis limit and ωB97M-V's solvation. The separate reactants are the cluster alone, and the etchant with its waters, each at 1 mol/L but for water, which is pure. Every method's barrier is along the path whose top is the lowest found by ωB97M-V, though it may start from a minimum beside that path, and every method's highest free energy is on that same path, which needn't be the lowest by the other methods. These calculations missed their check against measurements. ωB97M-V's barriers are 13 kJ/mol (17%) off on average for molecules in water, and order 49 of 53 clearly different pairs rightly, but its differences are about as far off as the measured ones are large. Against films' etch rates it's 27 kJ/mol (30%) off for Si, Ge and their compounds, and 44 (54%) too low for metals' oxides. It orders only 24 of 35 clear pairs of films rightly, and wrongly makes nitride faster than silica in dilute HF, and Ge slower than Si in H₂O₂."], "members": [{"member": "Si(OH)₃–F", "ωB97M-V": 69.5, "PBE0-D3(BJ)": 64.5, "r²SCAN-D4": 57.7, "LC-ωPBE-D3(BJ)": 67.2, "ωB97M-V in C-PCM": 71.1}, {"member": "SiF₃–F", "ωB97M-V": 36.9, "PBE0-D3(BJ)": 40.4, "r²SCAN-D4": 33.6, "LC-ωPBE-D3(BJ)": 39.6, "ωB97M-V in C-PCM": 46.0}], "agreement": {"margin": 4.0, "all methods": {"on_each_member's_sign": {"agree": 2, "disagree": 0}, "on_each_pair's_order": {"agree": 1, "disagree": 0}}, "PBE0-D3(BJ) against ωB97M-V": {"on_each_member's_sign": {"agree": 2, "disagree": 0}, "on_each_pair's_order": {"agree": 1, "disagree": 0}, "mean_difference": -0.75, "mean_absolute_difference_as_percent_of_the_mean_size": 8.0, "mean_absolute_difference_in_changes_between_members_as_percent_of_their_mean_size": 26.1}, "r²SCAN-D4 against ωB97M-V": {"on_each_member's_sign": {"agree": 2, "disagree": 0}, "on_each_pair's_order": {"agree": 1, "disagree": 0}, "mean_difference": -7.55, "mean_absolute_difference_as_percent_of_the_mean_size": 14.2, "mean_absolute_difference_in_changes_between_members_as_percent_of_their_mean_size": 26.1}, "LC-ωPBE-D3(BJ) against ωB97M-V": {"on_each_member's_sign": {"agree": 2, "disagree": 0}, "on_each_pair's_order": {"agree": 1, "disagree": 0}, "mean_difference": 0.2, "mean_absolute_difference_as_percent_of_the_mean_size": 4.7, "mean_absolute_difference_in_changes_between_members_as_percent_of_their_mean_size": 15.3}, "ωB97M-V in C-PCM against ωB97M-V": {"on_each_member's_sign": {"agree": 2, "disagree": 0}, "on_each_pair's_order": {"agree": 1, "disagree": 0}, "mean_difference": 5.35, "mean_absolute_difference_as_percent_of_the_mean_size": 10.1, "mean_absolute_difference_in_changes_between_members_as_percent_of_their_mean_size": 23.0}}}, {"quantity": "the free energy of the whole reaction with the neutral reagent, between separate molecules with no explicit water at 25 °C, in kJ/mol", "methods_and_checks": ["Each cluster is a free molecule, whose name gives the bond that breaks after a dash, or as atoms 1 and 2 of its SMILES, and one step's rate isn't a film's etch rate. The functionals' values are def2-TZVPD single points by PySCF 2.15.1, in SMD water unless another continuum is named, on B3LYP-D4's structures, which a learned potential proposed, and with B3LYP-D4's vibrations. Any CCSD(T) is Psi4 1.11's DLPNO, with MP2's correction to the basis limit and ωB97M-V's solvation. The separate reactants are the cluster alone, and the etchant with its waters, each at 1 mol/L but for water, which is pure.", "Against eight measured equilibria, ωB97M-V's net reactions are 28 kJ/mol (109%) too favourable for the four in which HF replaces a borate's OH, and 6 (47%) off on average for the rest.", "Against the NBS tables (Wagman et al., J. Phys. Chem. Ref. Data 11, Suppl. 2, 1982), ωB97M-V in SMD hydrates a lone HF 14 kJ/mol (43%) too weakly, and a water 4 kJ/mol (16%) too strongly, which by itself makes the side with HF too high."], "members": [{"member": "Si(OH)₃–F", "ωB97M-V": 41.6, "PBE0-D3(BJ)": 39.8, "r²SCAN-D4": 44.6, "LC-ωPBE-D3(BJ)": 38.6, "CCSD(T)": 40.9, "ωB97M-V in C-PCM": 37.4}, {"member": "SiF₃–F", "ωB97M-V": 36.2, "PBE0-D3(BJ)": 34.7, "r²SCAN-D4": 39.6, "LC-ωPBE-D3(BJ)": 32.5, "CCSD(T)": 36.9, "ωB97M-V in C-PCM": 34.5}], "agreement": {"margin": 4.0, "all methods": {"on_each_member's_sign": {"agree": 2, "disagree": 0}, "on_each_pair's_order": {"agree": 0, "disagree": 0, "too_close_to_tell": 1}}, "PBE0-D3(BJ) against ωB97M-V": {"on_each_member's_sign": {"agree": 2, "disagree": 0}, "on_each_pair's_order": {"agree": 1, "disagree": 0}, "mean_difference": -1.65, "mean_absolute_difference_as_percent_of_the_mean_size": 4.2, "mean_absolute_difference_in_changes_between_members_as_percent_of_their_mean_size": 5.6}, "r²SCAN-D4 against ωB97M-V": {"on_each_member's_sign": {"agree": 2, "disagree": 0}, "on_each_pair's_order": {"agree": 1, "disagree": 0}, "mean_difference": 3.2, "mean_absolute_difference_as_percent_of_the_mean_size": 8.2, "mean_absolute_difference_in_changes_between_members_as_percent_of_their_mean_size": 7.4}, "LC-ωPBE-D3(BJ) against ωB97M-V": {"on_each_member's_sign": {"agree": 2, "disagree": 0}, "on_each_pair's_order": {"agree": 1, "disagree": 0}, "mean_difference": -3.35, "mean_absolute_difference_as_percent_of_the_mean_size": 8.6, "mean_absolute_difference_in_changes_between_members_as_percent_of_their_mean_size": 13.0}, "CCSD(T) against ωB97M-V": {"on_each_member's_sign": {"agree": 2, "disagree": 0}, "on_each_pair's_order": {"agree": 0, "disagree": 0, "too_close_to_tell": 1}, "mean_difference": 0.0, "mean_absolute_difference_as_percent_of_the_mean_size": 1.8, "mean_absolute_difference_in_changes_between_members_as_percent_of_their_mean_size": 25.9}, "ωB97M-V in C-PCM against ωB97M-V": {"on_each_member's_sign": {"agree": 2, "disagree": 0}, "on_each_pair's_order": {"agree": 0, "disagree": 0, "too_close_to_tell": 1}, "mean_difference": -2.95, "mean_absolute_difference_as_percent_of_the_mean_size": 7.6, "mean_absolute_difference_in_changes_between_members_as_percent_of_their_mean_size": 46.3}}}]}